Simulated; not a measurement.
{"title": "Selective deposition: the packing of a layer of BuPO₃H₂ [butylphosphonic acid] on amorphous Al₂O₃ with 7.2 OH per nm²", "series": [{"series": "Selective deposition: a layer of BuPO₃H₂ [butylphosphonic acid] on each surface", "what_changes": "the surface"}, {"series": "Selective deposition: a layer of each inhibitor on amorphous Al₂O₃ with 7.2 OH per nm²", "what_changes": "the inhibitor"}], "layer": "a layer of PC₄H₁₀O₃ from BuPO₃H₂, held by O–Al bonds, in place of some of the face's OH", "equation": "BuPO₃H₂ + OH* → PC₄H₁₀O₃* + H₂O", "notation": "A star marks what is bound to the surface.", "method": {"slab": "The slab was cut from a glass that the learned potential PET-MAD-S 1.6 quenched from the melt, and that r²SCAN+rVV10 relaxed to zero stress. Its lower part is held, and carries three split water molecules. That potential placed the water, and annealed the slab, and r²SCAN+rVV10 then chose among several forms. For this record DFT relaxed all but the 52 held atoms of the slab's 111 (Al₃₆H₁₄O₆₁), in a periodic cell of 10.36 by 10.70 Å at 90° (1.11 nm²) that is 32.5 Å high.", "dft": "Plane-wave PAW DFT, with a cutoff of 540 eV (around which the plane waves fade out), the Γ point alone, Gaussian smearing of 0.01 eV and a dipole correction. Each gas is one molecule in a box, at the same cutoff. Structures were converged on r²SCAN+rVV10's own forces, nearly always to 0.04 eV/Å, and to 0.1 unless a doubt says otherwise, by our optimiser, in which a learned potential only chooses the next point. Each energy is then a single point with a search for lower electronic states, magnetic ones included. The values in HSE06-D3(BJ), optB88-vdW, rev-vdW-DF2 and ωB97M-V are such single points on r²SCAN+rVV10's structures, and not those methods' own minima or saddles.", "form": "Its form is the product of a first reaction on the clean face: condensation of its O–H with the face's O–H group. Our rule on r²SCAN+rVV10's rates picked it as the likeliest to last, of the forms that were calculated.", "search": "Molecules were added one at a time, from 548 starts in all, which the potential PET-MAD (PET-MAD-S 1.6, learned from r²SCAN without spin), with D3(BJ) added, relaxed and ranked. In that search each took the lowest site that was left, and the earlier ones kept theirs, though DFT may have preferred other sites at each coverage. The best were also annealed from 450 K with a second learned potential. At each listed coverage DFT took a few steps from the best few of each search, and relaxed the lowest. A lower packing may exist."}, "known_errors": ["This method's transition states missed our check against measurements: r²SCAN+rVV10 put 18 of 19, mostly of small molecules on silicon and metals, lower against the gas than experiments do, and was off by 0.38 eV on average (76% of their mean size, or 3.7 decades in a rate at 250 °C), and rev-vdW-DF2 by 0.30 eV (59%). A second check judged r²SCAN+rVV10's mean errors by pass marks that we fixed beforehand. Its measurements are mostly of small molecules, and its desorptions mostly of weakly bound ones, near 200 K. The 55 free-energy barriers to desorption from metals were 22% off, mostly too high, which passes, but is no better than guessing one value for all (rev-vdW-DF2 was 30% off, mostly too low, and misses). Without Au and Ag r²SCAN+rVV10's error is 32%, which would miss. The 31 on bare oxides and graphite were 18% off, which passes (rev-vdW-DF2 was 29% off, and misses). The 20 prefactors of desorption were 1.5 decades off, mostly too high, which only just passes, but is no better than guessing one value for all. The 16 free-energy barriers to a first reaction on metals were 26% off, mostly too low, which misses (rev-vdW-DF2 was 26% off, mostly too low, and misses). The 14 free-energy barriers to a layer's decomposition on metals were 51% off, mostly too high, which misses, and is no better than guessing one value for all (rev-vdW-DF2 was 50% off, and misses). The worst was four times too high, in a perfect layer that left its fragments no free site, and 3 more layers gave no value. The 10 chances that a precursor reacts at a collision were 4.2 decades off, too high in 8, which misses, and is no better than guessing one value for all (rev-vdW-DF2 was 4.0 decades off, too high in 8, and misses). About half of those references are our estimates from the dose that saturates a face, whereas the calculation is for its best site. The 12 chances that H₂ or CH₄ reacts at a collision with a metal were 1.6 decades off, too high in 12, which passes (rev-vdW-DF2 was 1.0 decades off, too high in 10, and passes). The 43 full layers' densities were 27% off, which misses. On metals the outcome was right for 42 of 43 molecules that react on heating, and 18 of 27 that leave whole, which misses. Another 5 of its slowest cases hadn't ended. No rate was checked for a precursor of Mo, Ru or Hf, on a native oxide, or for any precursor on a layer.", "Of 30 random early layers that were searched again, twice as hard and from another seed, 28 (nine on conductors) were compared in r²SCAN+rVV10, as the other two had since been given another form. The full layer's count changed in 10 (36%), by one molecule in seven and by two in three, so its density is rough. At the same coverage the mean energy of adding moved by 0.05 eV on average (4% of its mean size), either way. The first molecule's moved by over 0.1 eV in five, and by 0.69 eV (32%) at most.", "This is one patch of 1.1 nm² of one glass, whose sites differ from each other and from other patches'.", "Every molecule takes one form, that of the first on the clean face, and counts only if it lies about as close to the face as that. Later reactions, such as further bonds to the face or cross-links, are left out, as are the barriers to adding each molecule. The cell holds a whole number of molecules, so the density comes in steps of 0.90 per nm². A real layer has disorder and gaps that so small a cell can't show.", "Energies are electronic ones, extrapolated to no smearing, with no zero-point, thermal or entropy terms and no spin–orbit coupling. They hold for this slab and coverage, and the slab's size wasn't varied for this case.", "These are calculated steps on ideal slabs, and no forecast of whether or where a film grows, even where the methods agree. A rule that we built on such steps called 22 of 50 published cases of selective deposition rightly (44%), where always saying “no selectivity” gets 25.", "The Al₂O₃ slab isn't in its lowest form. The values here count from the slab as it was prepared, unless they say otherwise."], "coverages": {"about": "An energy of adding is the equation's, for each molecule that was added since the row before, and is negative where that is favourable. Heights are those of each molecule's top atom above the clean face's four highest heavy atoms. The hidden share and the widest opening (a circle's diameter) are of the molecules' van der Waals spheres, seen from straight above. The spacing is the mean distance to the nearest molecule's foot. Charges are Bader's, for each molecule's largest fragment. All but the energies are r²SCAN+rVV10's.", "in_order": [{"molecules": 0, "per_nm2": 0.0, "protons_on_the_face": {"O–H": 8}, "dipole_e_Å": -0.24, "levels_from_the_vacuum_eV": {"highest_filled": -6.72, "lowest_empty": -2.13}}, {"molecules": 1, "per_nm2": 0.9, "bonds_to_the_face": {"O–Al": {"for_each_molecule": 2.0, "mean_Å": 1.96}}, "hydrogen_bonds": {"the face's O–H to its O": {"for_each_molecule": 1.0, "mean_Å": 1.9}, "its O–H to the face's O": {"for_each_molecule": 1.0, "mean_Å": 1.6}}, "heights_Å": [3.7], "spacing_Å": 10.4, "hidden_share": 0.36, "widest_opening_Å": 6.1, "charge_e": -0.9, "protons_on_the_face": {"O–H": 7}, "dipole_e_Å": 0.15, "levels_from_the_vacuum_eV": {"highest_filled": -6.17, "lowest_empty": -1.58}}, {"molecules": 2, "per_nm2": 1.8, "bonds_to_the_face": {"O–Al": {"for_each_molecule": 1.5, "mean_Å": 1.87}}, "hydrogen_bonds": {"the face's O–H to its O": {"for_each_molecule": 0.5, "mean_Å": 1.66}, "its O–H to the face's O": {"for_each_molecule": 1.0, "mean_Å": 1.62}}, "heights_Å": [4.5, 6.1], "spacing_Å": 5.8, "hidden_share": 0.59, "widest_opening_Å": 4.6, "charge_e": -0.91, "protons_on_the_face": {"O–H": 6}, "dipole_e_Å": 0.52, "levels_from_the_vacuum_eV": {"lowest_empty": -1.06}}, {"molecules": 3, "per_nm2": 2.7, "bonds_to_the_face": {"O–Al": {"for_each_molecule": 1.7, "mean_Å": 1.93}}, "hydrogen_bonds": {"the face's O–H to its O": {"for_each_molecule": 0.7, "mean_Å": 1.63}, "its O–H to the face's O": {"for_each_molecule": 0.7, "mean_Å": 1.58}}, "heights_Å": [2.9, 4.2, 5.6], "spacing_Å": 4.7, "hidden_share": 0.89, "widest_opening_Å": 2.0, "charge_e": -0.89, "protons_on_the_face": {"O–H": 5}, "dipole_e_Å": 0.13, "levels_from_the_vacuum_eV": {"highest_filled": -6.12, "lowest_empty": -1.5}}, {"molecules": 4, "per_nm2": 3.6, "bonds_to_the_face": {"O–Al": {"for_each_molecule": 1.8, "mean_Å": 1.89}}, "hydrogen_bonds": {"the face's O–H to its O": {"for_each_molecule": 0.8, "mean_Å": 2.01}, "its O–H to the face's O": {"for_each_molecule": 0.5, "mean_Å": 1.77}}, "heights_Å": [3.1, 5.5, 5.5, 6.4], "spacing_Å": 4.1, "hidden_share": 0.99, "widest_opening_Å": 0.6, "charge_e": -0.89, "protons_on_the_face": {"O–H": 4}, "dipole_e_Å": -0.02, "levels_from_the_vacuum_eV": {"highest_filled": -6.45, "lowest_empty": -1.75}}, {"molecules": 5, "per_nm2": 4.5, "bonds_to_the_face": {"O–Al": {"for_each_molecule": 1.8, "mean_Å": 1.88}}, "hydrogen_bonds": {"the face's O–H to its O": {"for_each_molecule": 0.2, "mean_Å": 1.55}, "its O–H to the face's O": {"for_each_molecule": 0.4, "mean_Å": 1.65}}, "heights_Å": [6.6, 6.7, 7.3, 7.4], "spacing_Å": 3.4, "hidden_share": 0.97, "widest_opening_Å": 0.7, "charge_e": -0.89, "protons_on_the_face": {"O–H": 3}, "dipole_e_Å": -0.08, "levels_from_the_vacuum_eV": {"highest_filled": -6.49, "lowest_empty": -1.84}}, {"molecules": 6, "is": "the full layer", "bonds_to_the_face": {"O–Al": {"for_each_molecule": 1.8, "mean_Å": 1.82}}, "hydrogen_bonds": {"the face's O–H to its O": {"for_each_molecule": 0.7, "mean_Å": 1.79}, "its O–H to the face's O": {"for_each_molecule": 0.2, "mean_Å": 1.89}}, "formulas_after_protons_moved": {"PC₄H₁₀O₃": 4, "PC₄H₉O₃": 2}, "heights_Å": [5.1, 6.1, 6.2, 6.8, 7.1, 9.0], "spacing_Å": 3.3, "hidden_share": 1.0, "widest_opening_Å": 0.2, "charge_e": -1.15, "protons_on_the_face": {"O–H": 4}, "dipole_e_Å": 0.03, "levels_from_the_vacuum_eV": {"highest_filled": -6.36, "lowest_empty": -1.65}}, {"molecules": 7, "per_nm2": 6.3, "is": "one more than the full layer", "bonds_to_the_face": {"P–Al": {"for_each_molecule": 0.1, "mean_Å": 2.42}, "O–Al": {"for_each_molecule": 2.0, "mean_Å": 1.85}}, "hydrogen_bonds": {"the face's O–H to its O": {"for_each_molecule": 0.4, "mean_Å": 1.69}, "its O–H to the face's O": {"for_each_molecule": 0.1, "mean_Å": 1.78}}, "formulas_after_protons_moved": {"PC₄H₉O₃": 3, "PC₄H₁₁O₃": 1, "PC₄H₁₀O₃": 3}, "heights_Å": [5.1, 5.8, 6.1, 6.5, 8.2, 9.3, 9.6], "spacing_Å": 2.6, "hidden_share": 1.0, "widest_opening_Å": 0.1, "charge_e": -1.12, "protons_on_the_face": {"O–H": 3}, "dipole_e_Å": -0.15, "levels_from_the_vacuum_eV": {"highest_filled": -6.05, "lowest_empty": -2.09}}]}, "full_layer": {"criterion": "By our own criterion the layer is full once further molecules would each gain over 1.2 eV less than the first, on average. That includes 0.2 eV, as its first molecule lies deeper than in the separate calculation on the clean face. The rest is, roughly and within bounds of our own, how much more weakly a molecule could bind and still be taken up and stay at 200 °C.", "count_by_each_method_among_the_listed_coverages": {"r²SCAN+rVV10": 6, "rev-vdW-DF2": 6, "optB88-vdW": 6, "HSE06-D3(BJ)": 6, "ωB97M-V": 6}}, "values": [{"quantity": "the energy of adding the first molecule", "eV": {"r²SCAN+rVV10": -1.75, "rev-vdW-DF2": -1.55, "optB88-vdW": -1.74, "HSE06-D3(BJ)": -1.79, "ωB97M-V": -1.86}, "agreement": "The slab's 5 methods with dispersion agree on the sign, and span 0.31 eV, or 18% of r²SCAN+rVV10's value."}, {"quantity": "the mean energy of adding a molecule, up to the full layer"}], "structure": {"about": "The full layer as r²SCAN+rVV10 relaxed it, in Å, without the hydrogens on carbon. The vacuum lies along +z.", "cell_in_the_plane": [[10.36, 0.0], [-0.07, 10.7]], "molecules": ["C 5.01 9.36 22.85; C 3.99 8.72 21.91; C 4.28 9.02 20.45; C 3.17 8.45 19.55; P 3.68 8.06 17.88; O 4.84 8.97 17.42; O 4.23 6.64 17.96; O 2.54 8.18 16.88; H 6.58 6.89 15.71", "C 7.26 5.99 25.06; C 7.69 5.37 23.74; C 6.56 5.32 22.72; C 7.02 4.78 21.37; P 5.75 4.76 20.12; O 4.74 3.59 20.47; O 5.03 6.09 20.17; O 6.39 4.46 18.78; H 4.60 6.38 18.97", "C 9.91 8.33 22.04; C 8.80 8.31 21.00; C 9.24 7.68 19.69; C 8.11 7.65 18.66; P 8.39 6.51 17.30; O 8.97 7.23 16.08; O 9.18 5.32 17.74; O 6.93 6.09 16.84; H 8.96 4.59 16.36", "C 11.57 1.17 22.19; C 12.14 0.83 20.82; C 11.08 0.63 19.73; C 11.72 0.40 18.36; P 10.69 0.69 16.95; O 11.47 0.75 15.65; O 9.69 -0.55 16.93; O 9.87 1.98 17.13; H 9.02 -0.37 16.23", "C 7.63 11.95 22.94; C 8.11 11.97 21.50; C 6.99 11.77 20.48; C 7.47 12.06 19.05; P 6.20 12.34 17.81; O 6.08 11.16 16.83; O 4.86 12.53 18.51; O 6.66 13.50 16.89; H 4.68 13.60 19.75", "C 1.45 4.83 21.22; C 1.76 5.12 19.76; C 1.45 3.95 18.84; C 1.64 4.29 17.36; P 3.08 3.66 16.54; O 4.31 4.28 17.15; O 3.25 2.11 16.69; O 2.87 3.93 15.03; H 3.92 1.96 17.47"], "atoms_of_the_face_that_they_are_bonded_to": "Al 0.73 1.33 13.77; Al 2.59 8.29 14.97; Al 9.08 2.46 15.60; O 6.13 7.33 14.88; Al 2.12 5.35 14.29; Al 5.18 -0.73 16.03; Al 9.76 7.02 14.43; Al 6.08 4.49 16.93; O 8.61 4.14 15.53"}, "run_times": ["search for a layer's packing with the learned potential PET-MAD and D3(BJ), 7 runs (129 to 237 atoms): 557 to 1,554 s each on 32 vCPUs (AMD EPYC).", "r²SCAN+rVV10 relaxation, with the learned potential PET-MAD choosing the steps, 3 runs (111 to 191 atoms): 16 to 248 s each on 16 vCPUs (AMD EPYC).", "r²SCAN+rVV10 single point, with a search for lower electronic states, 10 runs (111 to 223 atoms): 47 to 120 s each on 16 vCPUs (AMD EPYC, Intel Xeon).", "anneals by molecular dynamics, and relaxations with a learned potential, and not DFT, 7 runs (127 to 223 atoms): 41 to 247 s each on one shared H100.", "r²SCAN+rVV10 start of a relaxation, with the learned potential PET-MAD choosing the steps, 35 runs (127 to 223 atoms): 45 to 190 s each on 16 vCPUs (AMD EPYC, Intel Xeon).", "r²SCAN+rVV10 relaxation of a molecule in the DFT code, with the learned potential PET-MAD choosing the steps, 2 runs (3 to 19 atoms): 28 to 40 s each on 8 vCPUs (AMD EPYC).", "r²SCAN+rVV10 single point of a molecule in the DFT code, with a search for lower electronic states, 2 runs (3 to 19 atoms): 22 to 58 s each on 8 vCPUs (AMD EPYC).", "search for a layer's weakest molecule with the learned potential PET-MAD and D3(BJ) (219 atoms): 218 s on 16 vCPUs (AMD EPYC).", "rev-vdW-DF2 single point, with a search for lower electronic states, 9 runs (111 to 223 atoms): 28 to 85 s each on 16 vCPUs (AMD EPYC).", "optB88-vdW single point, with a search for lower electronic states, 9 runs (111 to 223 atoms): 30 to 75 s each on 16 vCPUs (AMD EPYC).", "HSE06-D3(BJ) single point, with a search for lower electronic states, 9 runs (111 to 223 atoms): 13 to 19 s each on one H200.", "ωB97M-V single point, with a search for lower electronic states, 9 runs (111 to 223 atoms): 23 to 32 s each on one H200.", "rev-vdW-DF2 single point of a molecule in the DFT code, with a search for lower electronic states, 2 runs (3 to 19 atoms): 13 to 37 s each on 8 vCPUs (AMD EPYC).", "optB88-vdW single point of a molecule in the DFT code, with a search for lower electronic states, 2 runs (3 to 19 atoms): 18 to 42 s each on 8 vCPUs (AMD EPYC).", "HSE06-D3(BJ) single point of a molecule in the DFT code, with a search for lower electronic states (19 atoms): 9 s on one H200.", "ωB97M-V single point of a molecule in the DFT code, with a search for lower electronic states (19 atoms): 14 s on one H200.", "HSE06-D3(BJ) single point of a molecule in the DFT code, with a search for lower electronic states (3 atoms): 16 s on 8 vCPUs (AMD EPYC).", "ωB97M-V single point of a molecule in the DFT code, with a search for lower electronic states (3 atoms): 50 s on 8 vCPUs (AMD EPYC)."]}